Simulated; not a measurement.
{"formula": "Zn2PN3", "space_group": "Cmc2_1", "property": "relaxed structure and ground state", "method": {"name": "PBEsol", "program": "dft", "in_general": "The crystal is relaxed with density functional theory in a plane-wave PAW code, using PBEsol, a GGA functional, with spin. DFT starts from a learned potential's guess (PET-MAD or PET-OMat) where that lies near the starting structure, and from the starting structure too where the guess goes far. A few collinear magnetic orders are tried wherever a moment survives, and the relaxation keeps the starting symmetry unless such an order lowers it. All this is at 0 K, for perfectly ordered crystals, without zero-point energy, spin–orbit coupling, a Hubbard U or long-range dispersion forces."}, "values": {"volume_Å3_per_atom": 10.38, "density_g_per_cm3": 5.43, "formation_energy_eV_per_atom": -0.494, "band_gap_eV": 2.67, "least_direct_gap_eV": 3.35, "magnetic_order": "none"}, "structure": {"cell": {"a": 9.295, "b": 5.429, "c": 4.938}, "sites": [["Zn", "8b", 0.1646, 0.1595, 0], ["P", "4a", 0, 0.3397, 0.4862], ["N", "4a", 0, 0.3794, 0.8331], ["N", "8b", 0.1455, 0.1948, 0.402]], "relaxed_in": "PBEsol", "starting_structure": "a calculated one from the Materials Project", "before_relaxation": {"space_group": "Cmc2_1", "cell": {"a": 9.332, "b": 5.45, "c": 4.93}, "sites": [["Zn", "8b", 0.1648, 0.1592, 0], ["P", "4a", 0, 0.3404, 0.4871], ["N", "4a", 0, 0.3821, 0.8326], ["N", "8b", 0.1441, 0.1962, 0.4048]]}}, "notes_on_the_results": {"notes": ["Relaxed Zn₂PN₃: space group Cmc2_1, 12 atoms in the primitive cell, 10.38 Å³ per atom, 5.43 g/cm³", "Neighbours: Zn has 4 N (2 at 1.99, 1 at 2.00 and 1 at 2.11 Å) [ZnN₄ tetrahedron, angles 106 to 114°]. P has 4 N (2 at 1.62, 1 at 1.70 and 1 at 1.73 Å). N1 has 2 P at 1.70 and 1.73 Å (124° apart) and 2 Zn at 2.11 Å. N2 has 1 P at 1.62 Å and 3 Zn (2 at 1.99 and 1 at 2.00 Å). The shortest Zn–Zn distance is 3.02 Å.", "Formation energy: −0.494 eV per atom, from hcp Zn (space group P6_3/mmc), black P (space group Cmce; measured enthalpies usually start from red P or else from white P, which lies higher) and N₂ molecules.", "Magnetism: no moments survive from a start with parallel spins.", "Band gap (PBEsol): 2.67 eV, indirect, from a point near k = (1, 0.32, 0) to Γ. The least direct gap is 3.35 eV, at Γ. Here k is in the reciprocal axes of the conventional cell."]}, "run_times": {"this_calculation": ["PBEsol single point, 2 runs (12 atoms): 14 s (72 k-points, spin-polarised) and 14 s (300 k-points) on 4 vCPUs (Intel Xeon).", "PBEsol relaxation (12 atoms, 72 k-points, 6 steps): 12 s on 4 vCPUs (Intel Xeon).", "PBEsol single point with band energies, 3 runs (12 atoms, 72 k-points): from 7 s (bands at 23 k-points) to 18 s (bands at 101 k-points) on 4 vCPUs, summing to 32 s.", "Together these used 4.8 vCPU-minutes."]}}